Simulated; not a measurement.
{"formula": "Sr(BF4)2", "space_group": "C2/m", "property": "electric field gradients and quadrupole couplings", "method": {"name": "r²SCAN", "program": "dft", "known_error": "In our tests on 74 crystals, 83 quadrupole couplings of various elements lay typically 10% from the measured ones, and within 25% four times in five, though small ones can be far off."}, "notes": ["The gradients are for atoms at rest. Vzz is the tensor's principal value of largest size. A coupling is the size of eQVzz/h, for the isotope's tabulated quadrupole moment Q (Stone, IAEA, INDC(NDS)-0833, 2021). A site's number counts its element's sites in the structure's order.", "The remaining notes are on the crystal's structure and ground state.", "The gap of a halide in r²SCAN is typically 25 to 35% too narrow, by our tests."], "structure": {"cell": {"a": 9.487, "b": 4.939, "c": 6.065, "beta": 113.68}, "sites": [["Sr", "2a", 0, 0, 0], ["B", "4i", 0.2058, 0, 0.6929], ["F", "4i", 0.1613, 0, 0.4442], ["F", "4i", 0.3679, 0, 0.8102], ["F", "8j", 0.148, 0.2278, 0.7658]], "relaxed_in": "r²SCAN", "starting_structure": "a calculated one from the Alexandria database"}, "values": {"sites": {"Sr": {"Vzz_1e21_V_per_m2": -6.43, "asymmetry": 0.37, "isotope": "87Sr", "quadrupole_coupling_size_MHz": 47.4, "highest_NQR_line_MHz": 7.82}, "B": {"Vzz_1e21_V_per_m2": 0.083, "asymmetry": 0.32, "Vzz_axis": "towards a neighbouring F", "isotope": "11B", "quadrupole_coupling_size_MHz": 0.081, "highest_NQR_line_MHz": 0.041}, "F1": {"Vzz_1e21_V_per_m2": 15.9, "asymmetry": 0.02}, "F2": {"Vzz_1e21_V_per_m2": 13.9, "asymmetry": 0.31}, "F3": {"Vzz_1e21_V_per_m2": 13.7, "asymmetry": 0.17}}}, "ground_state": {"method": "r²SCAN", "program": "dft", "energy_above_hull_meV_per_atom": 28, "magnetic_order": "none"}, "notes_on_the_results": {"notes": ["By Löwdin's projections, B's p orbital along the axis of Vzz holds 0.52 electrons, and the two across it 0.52 each on average. These counts move charge from anions to cations, so they compare only between sites with like neighbours, and to about 0.03 electron. In our tests an imbalance of under 0.2 electron followed the gradient poorly.", "The remaining notes are on the crystal's structure and ground state.", "The crystal lies 28 meV per atom above another structure of this formula, in space group Pbca."]}, "run_times": {"this_property": ["r²SCAN single point with electric field gradients (11 atoms, 300 k-points): 9 s on 4 vCPUs (AMD EPYC).", "r²SCAN single point (11 atoms, 300 k-points): 15 s on 4 vCPUs (AMD EPYC).", "Together these used 96 vCPU-seconds."]}}